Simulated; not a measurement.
{"formula": "Cr2O3", "space_group": "R-3c", "property": "the optical frequencies, with the atoms that move in each", "method": {"name": "lattice dynamics at Γ, starting from the crystal as relaxed in optB88-vdW", "program": "VASP 6.6.1", "run_in": "optB88-vdW", "as_run": ["VASP calculated the vibrations at Γ from displacements in optB88-vdW, for the relaxed crystal, in its magnetic order."], "in_general": "The harmonic frequencies at the zone centre of the primitive cell are calculated in the ground state's own method and magnetic order, for a metal or an insulator. They leave out the longitudinal shift, anharmonicity and the rest of the zone, so they can't show that a crystal is stable. Against 15 or more crystals' measurements, r²SCAN's and HSE06's highest frequency was typically 2 or 3% off, more if soft. Our DFT code gives the force constants, or VASP the forces on displaced atoms, from which our own scripts take them. The scripts impose the crystal's symmetry and the acoustic sum rule, and find the modes."}, "notes": ["VASP calculated the vibrations at Γ from displacements in optB88-vdW, for the relaxed crystal, in its magnetic order."], "values": {"lowest_optical_vibration_at_Γ_in_cm⁻¹": 249, "highest_vibration_at_Γ_without_the_longitudinal_shift_in_cm⁻¹": 630}, "structure": {"cell": {"a": 4.927, "c": 13.771}, "sites": [["Cr", "12c", 0, 0, 0.1545], ["O", "18e", 0.3119, 0, 0.25]], "relaxed_in": "optB88-vdW", "starting_structure": "a measured one from the Crystallography Open Database"}, "notes_on_the_results": {"notes": ["Optical vibrations at Γ in cm⁻¹, each with the element that has the largest share of its kinetic energy: 249 (×2, 87% Cr), 251 (90% Cr), 251 (96% Cr), 293 (×2, 96% Cr), 320 (×2, 60% Cr), 369 (×2, 55% O), 383 (83% O), 394 (99% Cr), 424 (×2, 94% O), 448 (97% O), 490 (×2, 99% O), 499 (×2, 80% O), 506 (90% O), 516 (86% O), 570 (99% O), 585 (×2, 93% O), 604 (×2, 90% O), 630 (100% O). In a polar crystal these are the transverse frequencies.", "Each element's frequency in cm⁻¹, if one of its atoms moved in every primitive cell, all in step, with the other atoms held, as a root mean square over sites and directions: Cr 308 and O 486. The root mean square of all the frequencies at Γ, with the three acoustic ones as zero, is 424 cm⁻¹."]}, "run_times": {"this_calculation": ["VASP, optB88-vdW forces in one displaced cell for Γ phonons, 5 runs (10 atoms, 196 k-points, spin-polarised): 3.6 to 6.0 min each on 16 vCPUs, summing to 26 min."]}}